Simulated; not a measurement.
{"material": "amorphous Zn₀.₈Tm₀.₂O₀.₉₄N₀.₁ on GaN", "family": "amorphous insulators on GaN and silicon carbide", "design": {"channel": "GaN", "host": "Zn", "guest": "Tm", "share": 0.2, "nitrogen": 0.1}, "what": "band alignment of amorphous Zn₀.₈Tm₀.₂O₀.₉₄N₀.₁ on GaN(0001)", "method": "The line-up is the mean of 10 stacks in r²SCAN, and the insulator's edges are the median of 6 vibrating cells in dielectric-dependent PBE0. All were quenched with the learned potential PET-MAD. The channel's edges are HSE06's, with spin–orbit coupling. The code is our DFT code, but for the channel's lattice and spin–orbit shift and the permittivity, which are VASP's. The interfaces are abrupt, with no interlayer. A stack has a gap if r²SCAN gives it over 0.3 eV at its one k-point. The others are averaged in, and the barriers are unsound if they are the majority. The optical permittivity is from r²SCAN in VASP.", "check_against_measurements": {"summary": "Barriers for holes were compared with 18 photoemission values from three groups, mostly of simple oxides on GaN. A change of insulator within one group's values was 0.63 eV off, against 1.03 eV for predicting no change, but among the metal oxides alone it was hardly better than predicting no change. Barriers for electrons failed the same check (1.6 eV off, no better than no change), and oxynitrides, the interface's own dipole and the other properties are unchecked.", "properties": {"barrier for holes": {"bar": "missed, with an error in a change of 0.63 eV, where 0.5 was allowed and predicting no change gives 1.03", "least_change_taken_as_resolved": "0.65 eV"}}, "failed": {"barrier for electrons": "an error in a change of 1.63 eV, against a bar of 0.50 and 1.60 for predicting no change"}}, "known_limit": "Against 12 measured cases on GaN and SiC, ten of this method's conduction edges were within about 0.8 eV, as often high as low. MgO's was about 3 eV too low, and that of an oxide of Al and Ti 1.5 eV too high. So a change in the barrier for electrons between insulators was no better than predicting none. Where our DFT code holds a lanthanide's 4f shell in the core, it uses pslibrary's PAW files with an added f projector. That projector was set by agreement with VASP, so a repeat in VASP isn't wholly independent.", "caveats": ["The learned potential treated Tm as Lu. DFT has Tm with its 4f shell in the core, so the edges leave out any 4f levels.", "By our own rule, a cell is partly crystallised if its cations' strongest Bragg peak is over half a perfect crystal's. Glassy ones have 0.15 to 0.4 of it, and some lie between.", "The hybrid's gaps of these glasses can miss those of real films by about 2 eV either way. Silica's is 9.9 eV against a measured 8.9 (Afanas'ev and Stesmans, 2000), and MgO's barriers on GaN are 2.3 eV for holes and 0.1 for electrons, against a measured 1.2 and 2.8 (Supardan and colleagues, 2019)."], "against_photoemission": "This very pair wasn't compared. In the check's ZnO on GaN, the barrier for holes is 0.71 eV below one group's measured value. Nitrogen moves the valence edge, and this design may miss by another amount.", "percent_of_stacks_with_a_gap": 100.0, "channel_gap_ev": 3.154, "values": {"electron_barrier_ev": -0.252, "hole_barrier_ev": 0.13, "insulator_gap_ev": 3.031, "density_g_cm3": 6.361, "optical_permittivity": 4.324}, "standard_errors_of_sampling": {"electron_barrier_ev": 0.082, "hole_barrier_ev": 0.096, "insulator_gap_ev": 0.051, "density_g_cm3": 0.052, "optical_permittivity": 0.031}, "partly_crystallised_but_counted_with_the_rest": {"stacks": "0 of 10", "cells_of_the_glass": "0 of 6"}, "definitions": "The barrier for holes is the channel's valence edge less the insulator's, and that for electrons is the insulator's conduction edge less the channel's. By our own rule, the glass's valence edge passes over one filled level for every 20 anions, which in oxides usually puts it 0.2 to 0.7 eV under the highest, and with nitrogen can put it further. Its conduction edge passes over up to as many empty levels that are spread over fewer than ten atoms.", "run_times": ["r²SCAN and HSE06 on the channel's crystal in our DFT code (4 atoms): 11 s on 16 vCPUs (Intel Xeon).", "melt, quench and vibrations of the glass with PET-MAD, 6 runs (133 atoms): 1,304 to 1,911 s each on 4 vCPUs (Intel Xeon).", "r²SCAN relaxation of the glass in our DFT code, 6 runs (133 atoms): 238 to 992 s each on 16 vCPUs (AMD EPYC, Intel Xeon).", "levels of the glass in our DFT code, once with HSE06 and twice with dielectric-dependent PBE0, 6 runs (133 atoms): 801 to 1,155 s each on 16 vCPUs (Intel Xeon).", "melt and quench of the insulator on the channel with PET-MAD, 10 runs (310 atoms): 680 to 1,289 s each on 16 vCPUs (AMD EPYC, Intel Xeon).", "r²SCAN relaxation of the stack in our DFT code, 10 runs (400 atoms): 416 to 862 s each on 16 vCPUs (AMD EPYC, Intel Xeon)."]}